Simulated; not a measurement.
{"formula": "YAuAl3", "space_group": "I4mm", "property": "surface energy and work function", "of": {"face": "(0 0 1)", "terminations": ["half a plane of Y, with Al at 1.01 Å beneath it as cut", "half a plane of Y, with Au at 1.43 Å beneath it as cut"]}, "method": {"name": "r²SCAN on a slab", "program": "dft", "known_error": "In our r²SCAN tests, work functions were 0.2 eV too low on average and up to 0.7 (37 faces of 16 crystals), and five elements' mean surface energies within 21% of measurement; compounds' are untested."}, "notes": ["The surface stress is rough: in our test on one face of a metal, it went from 0.8 to 1.9 N/m with the mesh and the thickness.", "The cut leaves half of one plane on each side, and a face that ends in a whole plane can have very different values.", "The cut breaks 34.3 Y–Al (3.13 to 3.57 Å), 11.4 Y–Au (3.29 Å) and 5.7 Au–Al (2.45 Å) bonds per nm², for the two new faces together.", "The slab's two sides differ, so its energy and stress are their means, and any pair of numbers is in the order of the terminations.", "The slab is bare and stoichiometric. A learned potential (PET-OMat) chose its cut and starting positions, from which r²SCAN relaxed it, with its middle held. A reconstruction may have been missed, and no other thickness was tried.", "The values leave out spin–orbit coupling."], "values": {"mean_surface_energy_J_per_m2": 1.64, "work_function_eV": [3.7, 3.02], "mean_tensile_surface_stress_averaged_over_directions_N_per_m": 0.5, "outer_atoms_move_out_from_slab_middle_A": [{"Y": -0.4}, {"Y": -0.52}]}, "structure": {"cell": {"a": 4.183, "c": 11.106}, "sites": [["Y", "2a", 0, 0, 0], ["Au", "2a", 0, 0, 0.371], ["Al", "2a", 0, 0, 0.5913], ["Al", "4b", 0, 0.5, 0.24]], "relaxed_in": "r²SCAN", "starting_structure": "a calculated one, made by putting other elements into a structure from the Materials Project or the Crystallography Open Database and relaxing it with the learned potential PET-OMat", "slab": {"atoms": 30, "thickness_A": 16.7, "surface_cell": {"a": 4.18, "b": 8.37, "gamma": 90.0}}}, "ground_state": {"method": "r²SCAN", "program": "dft", "energy_above_hull_meV_per_atom": 0, "magnetic_order": "none"}, "notes_on_the_results": {"notes": ["Another cut of this face gives 1.54 J/m², as the mean of its two sides."]}, "run_times": {"this_property": ["The learned potential PET-OMat, first guess at the structure, which DFT may not use (5 atoms): 7 s on 4 vCPUs (AMD EPYC).", "The learned potential PET-OMat, screening and relaxations of candidate slabs, 3 runs (at most 112 atoms): from 25 s (1 face) to 2.3 min (12 faces) on 16 vCPUs, summing to 3.3 min.", "r²SCAN relaxation in a fixed cell, 5 runs (cell with vacuum): from 14 s (15 atoms, 81 k-points, 4 steps) to 78 s (20 atoms, 81 k-points, 5 steps) on 16 vCPUs, summing to 4.0 min.", "r²SCAN single point, 6 runs: from 25 s (10 atoms, 1,105 k-points) to 1.9 min (30 atoms, 90 k-points, cell with vacuum) on 16 vCPUs (Intel Xeon), summing to 7.0 min.", "r²SCAN single point, 4 runs: from 26 s (15 atoms, 169 k-points, cell with vacuum) to 56 s (5 atoms, 2,250 k-points) on 4 vCPUs (AMD EPYC), summing to 2.5 min.", "Together these used 4.0 vCPU-hours.", "These runs were for 5 cuts of its faces together."]}}